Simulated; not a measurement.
{"formula": "Ca3C3Se", "space_group": "P-6m2", "property": "electronic permittivity and Born charges", "method": {"name": "HSE06 perturbation theory, with the ions held, on the structure from r²SCAN", "program": "dft", "known_error": "In our tests of HSE06 on 19 crystals without moments, the electronic permittivity was typically 2% from the measured one, and at worst 35% too low."}, "notes": ["The indices and the reflectance, at normal incidence, hold well below the gap and above the vibrations, and the polarisability is by Clausius and Mossotti's relation. A single permittivity is a mean over directions, and the single index and the reflectance follow from the mean electronic permittivity. The principal indices are listed lowest first, and the birefringence is their spread.", "Tensors have x along a and y in the plane of a and b, and a Born tensor is that of the atom at its site's listed position, with a row for each direction of the field. An element's sites are numbered in the structure's order.", "The structure's stability wasn't tested in HSE06.", "The remaining notes are on the crystal's structure and ground state.", "The gap in r²SCAN is typically 20 to 30% too narrow, by our tests."], "caution": "Some of these results are doubtful; see the notes after them.", "values": {"electronic_permittivity": 5.03, "refractive_index": 2.24, "principal_refractive_indices": [2.113, 2.113, 2.482], "birefringence": 0.369, "reflectance_below_the_gap": 0.147, "electronic_polarisability_Å3_per_formula_unit": 18.2, "electronic_permittivity_tensor": [[4.46, 0, 0], [0, 4.46, 0], [0, 0, 6.16]], "born_charges_e": [{"site": "Ca1", "mean": 1.69, "tensor": [[2.19, 0, 0], [0, 2.19, 0], [0, 0, 0.69]]}, {"site": "Ca2", "mean": 2.51, "tensor": [[2.26, 0, 0], [0, 2.26, 0], [0, 0, 3.0]]}, {"site": "C1", "mean": 0.57, "tensor": [[-1.01, 0, 0], [0, -1.01, 0], [0, 0, 3.74]]}, {"site": "C2", "mean": -2.42, "tensor": [[-1.77, 0, 0], [0, -1.77, 0], [0, 0, -3.72]]}, {"site": "Se", "mean": -2.44, "tensor": [[-2.17, 0, 0], [0, -2.17, 0], [0, 0, -3.0]]}]}, "structure": {"cell": {"a": 4.076, "c": 9.236}, "sites": [["Ca", "1a", 0, 0, 0], ["Ca", "2h", "1/3", "2/3", 0.3053], ["C", "1e", "2/3", "1/3", 0], ["C", "2i", "2/3", "1/3", 0.1439], ["Se", "1b", 0, 0, 0.5]], "relaxed_in": "r²SCAN", "starting_structure": "a calculated one from the Open Quantum Materials Database"}, "ground_state": {"method": "r²SCAN", "program": "dft", "energy_above_hull_meV_per_atom": 95, "magnetic_order": "none"}, "notes_on_the_results": {"notes": ["Where the gap without exact exchange is narrow or closed, as it is here, HSE06's electronic permittivity can be far off."]}, "run_times": {"this_property": ["HSE06 single point (7 atoms, 50 k-points): 9 s on 16 vCPUs (AMD EPYC).", "HSE06 DFPT permittivity and Born charges with their ground state (7 atoms, 50 k-points, further k-points of its own for the field's response): 48 s on 16 vCPUs (AMD EPYC).", "Together these used 15 vCPU-minutes."]}}